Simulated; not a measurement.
{"formula": "MgRhF6", "space_group": "C2/m", "property": "magnetic ground state among collinear orders", "method": {"name": "r²SCAN+rVV10", "program": "dft", "known_error": "On insulators without a U in our tests, it told rightly whether a magnet has a net moment or is an antiferromagnet in 124 of 135, missed measured ordered moments by 0.4 μB on average, and gave an order to 9 of 22 that really have none. Its competing phases and elements may have used any of our builds. Put on one zero, their energies agreed within 0.13 meV per atom in nine of ten, but about one magnetic run in fifty ended in another state."}, "notes": ["The moments are spins alone, and a site's is that within a sphere whose radius is about 0.4 of its atom's shortest bond. That holds only a third to three quarters of a 4d or 5d ion's spin.", "A label such as F1 counts that element's sites, in the structure's order.", "Without a U, the gap in r²SCAN+rVV10 of a compound with moments on an open d shell can be several times too narrow."], "caution": "Some of these results are doubtful; see the notes after them.", "structure": {"cell": {"a": 4.914, "b": 8.176, "c": 4.915, "beta": 103.54}, "sites": [["Mg", "2a", 0, 0, 0], ["Rh", "2d", 0, 0.5, 0.5], ["F", "4i", 0.2491, 0, 0.7386], ["F", "8j", 0.2378, 0.3476, 0.7469]], "relaxed_in": "r²SCAN+rVV10", "starting_structure": "a calculated one from the Alexandria database"}, "values": {"magnetic_order": "ferromagnetic", "kind_of_order_is_decided_in_this_method": false, "net_moment_μB_per_formula_unit": 1.0, "magnetisation_T": 0.12, "site_moments_μB": {"Rh": 0.57, "F1": 0.07, "F2": [0.06, -0.01]}, "list_of_orders": [{"order": "spins opposed in half of the Rh–Rh pairs at 4.77 Å and all at 4.91 Å", "energy_meV_per_magnetic_atom": -3.9}, {"order": "spins opposed in half of the Rh–Rh pairs at 4.77 Å and 3/4 at 4.91 Å", "energy_meV_per_magnetic_atom": -2.9}, {"order": "spins opposed in none of the Rh–Rh pairs at 4.77 Å and half at 4.91 Å", "energy_meV_per_magnetic_atom": -2.0}, {"order": "spins opposed in half of the Rh–Rh pairs at 4.77 Å and half at 4.91 Å", "energy_meV_per_magnetic_atom": -1.8}, {"order": "spins opposed in all of the Rh–Rh pairs at 4.77 Å and half at 4.91 Å", "energy_meV_per_magnetic_atom": -1.7}, {"order": "parallel spins", "energy_meV_per_magnetic_atom": 0}]}, "ground_state": {"method": "r²SCAN+rVV10", "program": "dft", "energy_above_hull_meV_per_atom": 47}, "notes_on_the_results": {"notes": ["By their coarse meshes of k-points, the list's energies can be several meV off.", "The crystal lies 47 meV per atom above another structure of this formula, one from the Materials Project in space group R-3.", "The magnetic order is undecided, since an order that lay near or below parallel spins in rougher runs has no final run on this structure. The values are for the lowest that has one.", "This is the lowest state found from eight collinear starts. The list's distances and energies, per Rh, are from rougher runs with fewer k-points, on the structure to which parallel spins first relaxed. With the two compared states relaxed and with the full k-points, the best other state lies 2.6 meV per Rh higher. The list leaves out further states, from +0.5 up.", "Parallel spins gain 19.0 meV per Rh by a distortion that changes the crystal's symmetry, to which an opposed order led.", "A distortion to a lower symmetry strains the crystal by up to 0.8% and shifts atoms by up to 0.01 Å, which is averaged out in the structure that is given. Before that averaging, Rh has 6 F (2 at 1.89, 2 at 1.91 and 2 at 1.95 Å).", "Another order, which lay 2.9 meV per Rh below parallel spins in the rougher runs, has no final run on this state's structure. So their lead may be smaller.", "The ground state leaves out spin–orbit coupling, which is strong on Rh, and can change or remove the moments, and with them the order and any gap."]}}